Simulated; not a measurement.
{"formula": "Pd7Ga3", "space_group": "C2/m", "property": "electron–phonon coupling and superconductivity", "method": {"name": "Harmonic phonons and their coupling to the electrons by linear response in r²SCAN, without spin–orbit coupling, and then the isotropic Eliashberg equations, with an assumed μ* of 0.13, the conventional value (arXiv:cond-mat/9604124), which we take at the phonons' root mean square energy", "program": "dft", "known_error": "In our tests on 39 superconductors it gave 0.3 to 5.5 times the measured transition temperature, and typically 1.3 times, on 20 its λ was typically 1.5 times the value inferred from experiment, and a few metals that hardly superconduct, or don't, got transitions of up to 12 K."}, "notes": ["The mesh of phonons stands for a supercell 12 Å wide. The electrons' smearing of 0.4 eV, with which the phonons were calculated, can hide a weak charge-density wave. For the sums over the Fermi surface, the phonons and their coupling were interpolated onto a much denser mesh.", "A transition temperature of zero means that none was found down to 0.1 K."], "caution": "Some of these results are doubtful; see the notes after them.", "structure": {"cell": {"a": 13.609, "b": 4.073, "c": 5.474, "beta": 105.06}, "sites": [["Pd", "2a", 0, 0, 0], ["Pd", "4i", 0.206, 0, 0.6382], ["Pd", "4i", 0.3735, 0, 0.1121], ["Pd", "4i", 0.4185, 0, 0.643], ["Ga", "2c", 0, 0, 0.5], ["Ga", "4i", 0.1911, 0, 0.1641]], "relaxed_in": "r²SCAN", "starting_structure": "a calculated one from the Materials Project"}, "values": {"electron_phonon_coupling_lambda": 0.25, "lambda_by_the_element_that_moves": {"Pd": 0.18, "Ga": 0.07}, "three_lowest_branches_share_of_lambda_percent": 32, "most_strongly_coupled_share_of_the_zone_that_gives_half_of_lambda_percent": 45, "superconducting_temperature_K": 0.0, "superconducting_temperature_at_other_mu_star_K": {"0.10": 0, "0.16": 0}, "superconducting_temperature_anisotropic_K": 0.0, "sommerfeld_coefficient_with_phonon_enhancement_mJ_per_K2_per_mol_of_formula_units": 8.4, "states_of_both_spins_at_fermi_level_per_eV_per_atom": 0.29, "plasma_energy_eV": 3.9, "root_mean_square_fermi_speed_1e6_m_per_s": 0.54, "coupling_weighted_logarithmic_mean_phonon_energy_meV": 11, "coupling_weighted_root_mean_square_phonon_energy_meV": 14, "lambda_times_mean_square_phonon_energy_meV2": 49, "phonon_energy_below_which_half_of_lambda_lies_meV": 11, "highest_phonon_energy_meV": 29}, "ground_state": {"method": "r²SCAN", "program": "dft", "energy_above_hull_meV_per_atom": 1, "magnetic_order": "none"}, "notes_on_the_results": {"notes": ["With an eighth of the points on the mesh for the Fermi surface, λ comes out within 1%. The full mesh's density of states is within 3% of the converged one. The phonons' own mesh wasn't refined. The phonons were calculated directly at none of the wavevectors that would double the primitive cell, so an instability there could be missed."]}, "run_times": {"this_property": ["r²SCAN single point (10 atoms, 72 k-points): 9 s on 4 vCPUs (Intel Xeon).", "r²SCAN single point (10 atoms, 675 k-points): 10 s on 16 vCPUs (AMD EPYC).", "r²SCAN relaxation (10 atoms, 280 k-points, 5 steps): 9 s on 16 vCPUs (AMD EPYC).", "r²SCAN DFPT electron–phonon coupling with its ground state, Boltzmann resistivity and Eliashberg equations (10 atoms, 243 k-points, 9-point q-mesh, 4,608-point fine k- and q-mesh): 68 min on 60 vCPUs (Intel Xeon).", "Together these used 68 vCPU-hours."]}}